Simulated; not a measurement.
{"material": "amorphous Ti₆₉Nb₁₇Ge₁₄ oxide", "family": "optical oxide films and glasses", "design": {"base": "Ti", "second": "Ge", "second_percent": 14, "third": "Nb", "third_percent": 17, "fourth": null, "fourth_percent": 0}, "nominal_atomic_percent": {"Ge": 4.54, "Nb": 5.51, "O": 67.59, "Ti": 22.37}, "method": "One cell of this glass, which learned potentials quenched from the melt and DFT then relaxed. One cell's values scatter about the glass's. Springs kept the hot anions from pairing. So fast a quench leaves more disorder than a real glass has, and the composition may really crystallise or unmix. VASP then calculated the cells in r²SCAN+rVV10 at one k-point, without spin. A cell counts as relaxed if no force is over 0.15 eV/Å. A learned potential proposes how the ions follow a strain or a field, and directions in which it slides are pinned. That can leave one cell's modulus a fifth too high. The moduli are Voigt's averages, an upper bound. Neighbours are counted within 1.32 times the cation's usual distance to its three nearest anions, and their means are over the cations. The mean bond length averages each kind of bond's median. The formation energy is from the elements' crystals and molecules, whose runs had their own cutoff and k-meshes, with no correction. The electrons' responses are plain r²SCAN's. The spectrum is of independent electrons on a finer mesh, with the empty bands raised by HSE06's shift. Tauc's line is fitted where α is 30,000 to 200,000 per cm, and no gap is given where it ends well below the cells' lowest transitions. The index is at 633 nm, from ε∞ in a finite field, with that spectrum's dispersion.", "check_against_measurements": {"summary": "Against measurements on dense films and bulk glasses of oxides and oxynitrides, this method's mean error, and its root-mean-square error in a change, were: density 1% low and 5% (45 cases); Young's modulus 18% low and 21% (29 cases); index 1% high and 3% (34 cases); dielectric constant κ 3% low and 37% (76 cases); Tauc gap 13% low and 23% (31 cases, and 1 with no value). Over amorphous materials of all sorts, they were 1% high and 2% for 50 bond lengths, and 1% high and 13% for 53 coordination numbers. No formation energy or thermal conductivity was compared.", "properties": {"density": {"bar": "met", "least_change_taken_as_resolved": "12%"}, "Young's modulus": {"bar": "missed, with an error in a change of 21% (23% among films), against a bar of 11% and 64% for predicting no change", "least_change_taken_as_resolved": "26%"}, "refractive index": {"bar": "missed, with an error in a change of 4.1% among films, against a bar of 3.5% and 19% for predicting no change", "least_change_taken_as_resolved": "7%"}, "dielectric constant κ": {"bar": "missed, with an error in a change of 37% (45% among films), against a bar of 15% and 90% for predicting no change", "least_change_taken_as_resolved": "57%"}, "Tauc gap": {"bar": "missed, with an error in a change of 23%, against a bar of 9% and 39% for predicting no change", "least_change_taken_as_resolved": "26%"}, "mean bond length": {"bar": "missed, with an error in a change of 2.7% among films, against a bar of 2% and 22% for predicting no change", "least_change_taken_as_resolved": "4%"}, "mean coordination number": {"bar": "missed, with an error in a change of 13% (15% among films), against a bar of 10% and 69% for predicting no change", "least_change_taken_as_resolved": "17%"}}}, "atoms_in_the_cell": {"Ge": 5, "Nb": 6, "O": 69, "Ti": 22}, "density_g_per_cm3": 4.037, "youngs_modulus_gpa": 99.698, "mean_coordination": 5.364, "mean_bond_length_angstrom": 1.911, "formation_energy_ev_per_atom": -2.974, "bulk_modulus_gpa": 68.32, "shear_modulus_gpa": 39.664, "failures": [], "structure_from_the_learned_potential": {"cubic_cell_side_angstrom": 10.86, "positions_angstrom": {"Ge": [[4.947, 3.893, 4.138], [10.839, 7.115, 10.277], [7.902, 2.956, 3.528], [7.74, 2.303, 10.243], [7.703, 7.281, 0.286]], "Nb": [[7.546, 8.896, 6.915], [0.1, 7.087, 6.567], [2.832, 2.758, 0.196], [6.714, 5.223, 9.016], [7.455, 7.3, 3.479], [0.206, 7.036, 2.89]], "O": [[1.998, 10.456, 9.18], [2.247, 9.62, 0.661], [9.324, 1.783, 6.581], [10.142, 0.272, 9.438], [1.777, 4.528, 10.183], [7.3, 1.6, 4.492], [10.701, 8.89, 10.293], [0.325, 3.258, 2.43], [3.967, 6.761, 6.233], [9.098, 3.731, 4.51], [3.966, 2.564, 3.638], [6.981, 10.849, 6.162], [0.016, 6.212, 8.747], [3.86, 7.028, 1.084], [5.196, 4.553, 8.274], [9.036, 7.214, 6.405], [5.809, 9.569, 7.678], [1.7, 6.07, 7.034], [7.562, 6.401, 1.806], [9.295, 9.982, 6.794], [9.474, 2.554, 10.497], [6.383, 6.692, 10.141], [5.665, 1.79, 7.324], [6.956, 3.858, 10.325], [3.718, 1.5, 1.22], [4.982, 9.511, 0.26], [7.802, 10.355, 2.629], [3.807, 2.59, 9.487], [8.188, 5.186, 7.942], [6.433, 3.867, 3.226], [4.005, 7.824, 9.063], [4.88, 0.107, 4.823], [10.403, 0.245, 1.372], [0.02, 3.4, 8.398], [7.29, 3.66, 6.212], [2.057, 6.471, 2.66], [3.269, 8.456, 3.919], [8.015, 1.959, 8.524], [1.177, 1.734, 0.16], [9.088, 6.675, 10.356], [1.273, 10.318, 5.657], [9.879, 10.822, 4.184], [0.233, 6.299, 1.038], [3.364, 1.18, 7.124], [8.628, 2.378, 2.063], [7.652, 8.985, 0.55], [1.91, 7.174, 10.391], [7.293, 8.865, 4.806], [7.481, 5.978, 4.692], [1.805, 4.655, 4.708], [3.562, 9.537, 6.84], [4.506, 3.866, 5.853], [6.445, 7.298, 7.223], [0.719, 7.667, 4.868], [0.584, 9.051, 2.736], [8.287, 8.774, 8.681], [0.529, 2.202, 4.926], [4.253, 5.488, 3.895], [2.368, 0.147, 3.312], [5.531, 0.004, 2.56], [0.453, 8.591, 7.645], [10.365, 5.082, 6.17], [5.693, 7.795, 3.025], [2.629, 3.931, 7.433], [6.884, 0.988, 0.095], [10.275, 5.637, 3.615], [9.241, 8.06, 2.953], [3.228, 4.267, 1.247], [0.588, 0.958, 7.446]], "Ti": [[3.996, 7.085, 3.016], [1.174, 4.757, 8.469], [4.962, 0.089, 6.656], [4.201, 2.981, 7.704], [6.459, 10.314, 0.981], [10.671, 0.779, 5.686], [4.64, 7.973, 7.417], [3.035, 5.208, 5.942], [2.248, 5.855, 0.82], [3.942, 0.911, 2.993], [0.232, 3.871, 4.224], [8.568, 5.156, 6.073], [6.71, 10.649, 4.193], [9.901, 9.568, 8.482], [9.644, 9.991, 2.683], [10.325, 2.139, 1.29], [0.958, 10.507, 10.71], [2.143, 10.694, 7.389], [7.434, 1.965, 6.591], [10.014, 1.859, 8.402], [3.536, 8.452, 10.721], [1.794, 9.474, 4.086]]}}, "structure_relaxed_by_dft": {"cubic_cell_side_angstrom": 10.818, "positions_angstrom": {"Ge": [[4.943, 3.879, 4.084], [10.775, 7.1, 10.194], [7.867, 2.928, 3.505], [7.639, 2.44, 10.211], [7.666, 7.232, 0.32]], "Nb": [[7.677, 8.841, 6.882], [0.13, 7.06, 6.55], [2.838, 2.757, 0.189], [6.659, 5.428, 8.802], [7.424, 7.22, 3.495], [0.16, 7.015, 2.866]], "O": [[2.012, 10.398, 9.221], [2.246, 9.562, 0.746], [9.283, 1.799, 6.588], [10.026, 0.309, 9.555], [1.763, 4.526, 10.111], [7.245, 1.578, 4.465], [10.68, 8.887, 10.219], [0.311, 3.243, 2.461], [4.05, 6.722, 6.126], [9.07, 3.674, 4.514], [3.971, 2.539, 3.584], [6.983, 10.791, 6.158], [0.022, 6.196, 8.653], [3.828, 7.024, 1.062], [5.152, 4.553, 8.199], [8.985, 7.215, 6.401], [5.844, 9.376, 7.539], [1.759, 6.096, 6.989], [7.645, 6.326, 1.837], [9.281, 9.906, 6.657], [9.416, 2.633, 10.431], [6.303, 6.656, 10.211], [5.617, 1.732, 7.3], [6.912, 3.998, 10.187], [3.715, 1.471, 1.188], [4.966, 9.513, 0.193], [7.772, 10.383, 2.634], [3.808, 2.6, 9.442], [8.245, 5.058, 7.903], [6.423, 3.866, 3.163], [3.964, 7.734, 9.028], [4.832, 0.089, 4.836], [10.373, 0.281, 1.383], [0.122, 3.298, 8.302], [7.204, 3.615, 6.148], [2.019, 6.467, 2.625], [3.263, 8.471, 3.883], [7.942, 1.935, 8.516], [1.174, 1.756, 0.158], [9.016, 6.703, 10.219], [1.31, 10.315, 5.622], [9.862, 0.023, 4.159], [0.173, 6.281, 1.018], [3.304, 1.118, 7.134], [8.591, 2.372, 2.032], [7.628, 8.945, 0.617], [1.87, 7.159, 10.332], [7.226, 8.802, 4.784], [7.396, 5.923, 4.747], [1.8, 4.678, 4.66], [3.549, 9.433, 6.889], [4.49, 3.826, 5.793], [6.451, 7.042, 7.485], [0.711, 7.652, 4.846], [0.557, 9.025, 2.7], [8.35, 8.862, 8.644], [0.571, 2.231, 5.04], [4.216, 5.462, 3.84], [2.298, 0.193, 3.258], [5.475, 10.732, 2.56], [0.524, 8.6, 7.59], [10.36, 5.076, 6.141], [5.685, 7.71, 2.962], [2.626, 3.92, 7.355], [6.843, 1.069, 0.134], [10.194, 5.63, 3.628], [9.187, 8.065, 2.99], [3.185, 4.267, 1.257], [0.384, 0.644, 7.531]], "Ti": [[3.964, 7.071, 2.985], [1.19, 4.727, 8.39], [4.941, 0.03, 6.645], [4.219, 2.995, 7.667], [6.434, 10.31, 0.957], [10.62, 0.774, 5.689], [4.657, 7.844, 7.417], [3.052, 5.193, 5.876], [2.213, 5.851, 0.801], [3.91, 0.884, 2.955], [0.228, 3.86, 4.25], [8.527, 5.058, 6.061], [6.669, 10.585, 4.175], [10.001, 9.678, 8.425], [9.598, 9.985, 2.668], [10.282, 2.174, 1.267], [0.976, 10.477, 10.74], [2.146, 10.566, 7.394], [7.402, 1.928, 6.58], [9.92, 1.862, 8.457], [3.511, 8.454, 10.671], [1.771, 9.466, 4.045]]}}, "run_times": ["melt and quench on the learned potential PET-MAD-S 1.6 (with VASP's single points, to correct its pressure), 6 runs (98 to 102 atoms): 7,779 to 10,566 s each on 4 vCPUs (AMD EPYC).", "r²SCAN+rVV10 relaxation in VASP, 6 runs (98 to 102 atoms): 965 to 2,760 s each on 16 vCPUs (AMD EPYC).", "r²SCAN response to a field in VASP, 4 runs (98 to 102 atoms): 1,740 to 2,277 s each on 16 vCPUs (AMD EPYC, Intel Xeon).", "r²SCAN+rVV10 force constants in VASP, 4 runs (98 to 102 atoms): 1,225 to 1,738 s each on 16 vCPUs (AMD EPYC).", "r²SCAN+rVV10 elastic constants in VASP, 6 runs (98 to 102 atoms): 1,862 to 3,244 s each on 16 vCPUs (AMD EPYC, Intel Xeon).", "HSE06 levels in VASP, 4 runs (98 to 102 atoms): 212 to 387 s each on 16 vCPUs (AMD EPYC, Intel Xeon).", "r²SCAN optical spectrum in VASP, 4 runs (98 to 102 atoms): 773 to 1,300 s each on 16 vCPUs (AMD EPYC, Intel Xeon)."]}